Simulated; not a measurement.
{"formula": "Zn5TeSe4", "space_group": "I-4m2", "property": "point defect", "of": {"defect": "Li on Zn's site", "site": ["Zn", "4e", 0, 0, 0.4033]}, "method": {"name": "r²SCAN supercell at one k-point, searched from several starting structures in PBEsol, corrected for its size, and set against HSE06's band edges", "program": "VASP 6.6.1, with our DFT code for the band edges and the permittivity, and pydefect 0.10.1 for the correction", "known_error": "Twenty-four acceptors' levels were 0.26 eV from measured ones on average, and mostly too deep; formation energies were 0.5 eV off for Schottky and Frenkel pairs, nearly all in halides, and a like calculation of neutral oxygen vacancies was 0.8 eV off."}, "notes": ["Only the nearest neighbours are listed, so longer bonds may be left out.", "The remaining notes are on the crystal's structure and ground state.", "The gap in r²SCAN is typically 20 to 30% too narrow, by our tests.", "With spin–orbit coupling a gap in r²SCAN is usually too narrow, so it needn't be nearer the real one than the gap without."], "caution": "Some of these results are doubtful; see the notes after them.", "values": {"host_band_gap_eV": 2.07, "stable_charges": [0, -1], "transition_levels": [{"charges": "0/-1", "above_valence_band_eV": 0.09, "below_conduction_band_eV": 1.98, "kind": "shallow acceptor"}], "formation_energy_with_fermi_level_at_valence_band_top_eV": {"0": 0.98, "-1": 1.07}, "formation_energy_with_fermi_level_in_mid_gap_eV": 0.04, "growth_for_these_energies": {"favours_the_defect": "most", "chemical_potentials_from_elements_at_0_K_eV": {"Li": -1.86, "Zn": -1.14}, "in_equilibrium_with": ["the phases into which the crystal would decompose, in its place", "elemental Te", "solid ZnSe from the Materials Project", "solid ZnTe from the Materials Project", "solid Li₂Se from the Materials Project"]}}, "structure": {"cell": {"a": 4.078, "c": 28.681}, "sites": [["Zn", "2a", 0, 0, 0], ["Zn", "4e", 0, 0, 0.1937], ["Zn", "4e", 0, 0, 0.4033], ["Te", "2c", 0, 0.5, 0.25], ["Se", "4f", 0, 0.5, 0.0483], ["Se", "4f", 0, 0.5, 0.6451]], "relaxed_in": "r²SCAN", "starting_structure": "a calculated one from the Materials Project"}, "ground_state": {"method": "r²SCAN", "program": "our DFT code", "energy_above_hull_meV_per_atom": 15, "magnetic_order": "none"}, "notes_on_the_results": {"notes": ["Charges from +1 to −1 were calculated, in a supercell of 90 atoms whose images lie 12.2 Å apart. There, at one mean-value k-point, away from Γ, VASP relaxed eleven defect structures with PBEsol, and then, with r²SCAN, the best at each charge that the defect held. A relaxation stops, often at its first step in the second functional, once it is predicted to gain under 4 meV more in the first or 8 meV in the second, and that gain is counted. One that runs out of steps may have up to 50 meV left. The size correction (after Kumagai and Oba) uses a static permittivity of 9.7 to 9.8 by axis. Of three sites it is on the one that is lowest at a charge of −1, by 0.00 and 0.11 eV in PBEsol. Its other charges were started only there, and on another site its levels may differ.", "Aligned by the mean electrostatic potential, HSE06's valence-band top lies 0.29 eV below r²SCAN's, and its conduction-band bottom 0.21 eV above r²SCAN's, whose gap is 1.57 eV with the supercell's settings. These values leave out spin–orbit coupling, which narrows the ground state's gap by 0.21 eV. Unless it is said below, a deep level stays put while those edges move, so its depth changes by that edge's shift.", "The level (0/−1) is shallow: no deeper state of its hole was found by a search that began in PBEsol, and a hydrogen-like model with a calculated band mass of 0.63 free-electron masses binds it by roughly 0.089 eV.", "At a charge of −1, it has 4 Se at 2.50 Å, where Zn had 4 Se at 2.47 Å.", "These energies put the crystal 15 meV per atom above its competing phases of other formulas, which is within the functional's error, so it is taken as level with them, which narrows the chemical potentials' range or fixes them.", "With the Fermi level at the valence-band top, the formation energy is 1.79 eV at a charge of +1. By these runs that charge is never stable, and in a larger cell the defect may not keep it.", "With the Fermi level less than 0.99 eV below the conduction-band bottom its energy is below zero, so it would form until it had pushed the Fermi level back."]}, "run_times": {"this_property": ["Our DFT code, r²SCAN single point (10 atoms, 49 k-points): 7 s on 4 vCPUs (Intel Xeon 6975P-C).", "Our DFT code, HSE06 single point (10 atoms, 49 k-points): 40 s on 16 vCPUs (Intel Xeon).", "Our DFT code, r²SCAN single point with band energies (10 atoms, 81 k-points, bands at 4 k-points): 9 s on 4 vCPUs (Intel Xeon 6975P-C).", "Our DFT code, r²SCAN DFPT Γ-point phonons, permittivity and Born charges with their ground state (10 atoms, 81 k-points, 392-point k-mesh for the density and further k-points of its own for the field's response): 68 s on 16 vCPUs (AMD EPYC).", "pydefect, finite-size charge corrections, 10 runs: 2 to 3 s each on 4 vCPUs, summing to 25 s.", "Its runs, timed or not, include those on the perfect crystal, and any on an element, but not those behind its hull of competing phases."]}}